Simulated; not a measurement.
{"formula": "Ti2PoSe6", "space_group": "C2/m", "property": "relaxed structure and formation energy", "method": {"name": "r²SCAN+rVV10", "program": "our DFT code", "known_error": "On layered crystals in our tests, it missed measured formation enthalpies by 0.08 eV per atom and volumes by 1.9% on average."}, "notes": ["A learned potential took the relaxation's first steps, and DFT finished it. No distortion of lower symmetry was looked for, except any that an order of spins or orbitals brings, so the crystal may be unstable against one.", "The values with spin–orbit coupling rest on a further run, with no atom moved. All the others leave it out. In our tests on six compounds, our DFT code and VASP differed by 0.01 eV per atom on average in the coupling's effect on the formation energy.", "The hull is built from a list of measured and predicted phases of these elements, in the same method. Most of those were relaxed by a learned potential and then loosely by DFT, which in a few left the potential's cell as it was.", "In our tests the cohesive energies of 22 transition metals missed by 0.4 eV per atom on average, and a compound carries its elements' errors in proportion.", "Without spin–orbit coupling, which lowers free atoms of Tl, Pb, Bi and Po, the cohesive energy is too high.", "The density takes Po's mass number as 209.", "A label such as Se1 counts that element's sites, in the structure's order.", "Our list of phases has no other structure of this formula, so none was compared.", "Nearly all the compounds of Po from which the hull is built are copies of like elements' compounds, so a missing competing phase is likelier than usual.", "Polonium has no stable isotope, so this crystal is radioactive.", "Without spin–orbit coupling, the gap in r²SCAN+rVV10 of a compound of Pb, Bi or Po can be far wider than the real one, as it is in PbTe and Bi₂Te₃."], "caution": "Some of these results are doubtful; see the notes after them.", "values": {"formation_energy_eV_per_atom": -0.862, "energy_above_hull_meV_per_atom": 28, "cohesive_energy_eV_per_atom": 4.03, "band_gap_eV": 0.34, "gap_is_direct": false, "least_direct_gap_eV": 0.48, "density_g_per_cm3": 5.67, "volume_Å3_per_atom": 25.34, "magnetic_order": "none", "formation_energy_with_spin_orbit_eV_per_atom": -0.823, "band_gap_with_spin_orbit_eV": 0.25, "least_direct_gap_with_spin_orbit_eV": 0.38, "dimensions_of_bonding": 2, "is_polar": false, "nearest_neighbours_Å": {"Ti–Se": 2.52, "Po–Se": 2.82}, "neighbours": {"Ti": "6 Se (1 at 2.52, 4 at 2.59 and 1 at 2.61 Å) [TiSe₆ octahedron, angles 86 to 93°]", "Po": "6 Se at 2.82 Å [PoSe₆ octahedron, angles 82 to 98°]", "Se1": "2 Ti at 2.59 Å and 1 Po at 2.82 Å", "Se2": "3 Ti (1 at 2.52 and 2 at 2.59 Å)", "Se3": "1 Ti at 2.61 Å and 2 Po at 2.82 Å"}, "shortest_distances_of_other_pairs_Å": {"Ti–Ti": 3.55, "Po–Po": 3.71, "Ti–Po": 3.88}, "lowest_mixture_of_other_formulas": [{"formula": "TiSe2", "space_group": "P-3m1", "share_of_atoms": 0.667, "formation_energy_eV_per_atom": -1.304, "structure_is_from": "the Materials Project"}, {"formula": "PoSe2", "space_group": "C2/m", "share_of_atoms": 0.333, "formation_energy_eV_per_atom": -0.062, "structure_is_by_analogy": true}], "energy_above_that_mixture_meV_per_atom": 28}, "structure": {"cell": {"a": 16.51, "b": 3.708, "c": 7.67, "beta": 103.76}, "sites": [["Ti", "4i", 0.3263, 0, 0.6558], ["Po", "2a", 0, 0, 0], ["Se", "4i", 0.1759, 0, 0.1091], ["Se", "4i", 0.1693, 0, 0.5766], ["Se", "4i", 0.4885, 0, 0.718]], "relaxed_in": "r²SCAN+rVV10", "before_relaxation": {"source": "a guess, made by putting other elements into another crystal's structure, with its cell estimated from like compounds, by learned potentials and a fit to DFT's volumes", "space_group": "C2/m", "cell": {"a": 17.546, "b": 3.723, "c": 8.068, "beta": 108.25}, "sites": [["Ti", "4i", 0.3246, 0, 0.656], ["Po", "2a", 0, 0, 0], ["Se", "4i", 0.1705, 0, 0.1166], ["Se", "4i", 0.1739, 0, 0.5683], ["Se", "4i", 0.4806, 0, 0.7257]]}}, "notes_on_the_results": {"notes": ["With a gap as narrow as this crystal's, r²SCAN+rVV10 can put the wrong valley lowest, as it does in Ge.", "Through its 6 Se, Ti shares edges with 4 Ti and 2 Po. Through its 6 Se, Po shares edges with 4 Ti and 2 Po.", "The strongest bonds, judged by their lengths, form layers, and the shortest contact between those is Se–Se at 3.45 Å.", "The formation energy is relative to ω-Ti (lower in r²SCAN+rVV10 than its usual form), simple cubic Po and trigonal Se.", "The relaxed crystal is itself among the listed phases, one built by analogy with a form of Ti₂TeSe₆.", "No moments survive from a start with parallel spins.", "The band gap is indirect, from the zone-boundary point k = (0, 0, 0.5) to Γ. The least direct gap lies at Γ. Here k is in the reciprocal axes of the conventional cell.", "Spin–orbit coupling changes the gap by at most a third, and on average narrows the direct gaps by under a third of the least one, so the bands are taken not to be inverted by it."]}, "run_times": {"relaxation_and_ground_state": ["The learned potential PET-MAD, first guess at the structure, which DFT may not use (9 atoms): 16 s on 4 vCPUs (Intel Xeon).", "Our DFT code, r²SCAN+rVV10 single point, 2 runs (9 atoms): 24 s (60 k-points) and 63 s (36 k-points, spin-polarised) on 4 vCPUs (Intel Xeon).", "Our DFT code, r²SCAN+rVV10 single point (9 atoms, 192 k-points): 17 s on 16 vCPUs (Intel Xeon).", "Our DFT code, r²SCAN+rVV10 relaxation, 2 runs (9 atoms): 39 s (200 k-points, 2 steps) and 2.7 min (96 k-points, 15 steps) on 16 vCPUs (Intel Xeon).", "Our DFT code, r²SCAN+rVV10 single point with band energies (9 atoms, 108 k-points, bands at 179 k-points): 12 s on 16 vCPUs (AMD EPYC).", "Our DFT code, r²SCAN+rVV10 single point with band energies (9 atoms, 108 k-points, bands at 22 k-points): 41 s on 4 vCPUs (Intel Xeon).", "Our DFT code, r²SCAN+rVV10+SOC single point with band energies, 2 runs (9 atoms, 60 k-points): 74 s (bands at 11 k-points) and 8.4 min (with a search for the band edges over many further k-points) on 16 vCPUs (Intel Xeon).", "Together these used 3.8 vCPU-hours."]}}